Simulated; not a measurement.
{"formula": "Ta4Co2C", "space_group": "Fd-3m", "property": "pair of antisites", "of": {"defect": "Co and Ta on each other's sites", "charge": 0}, "method": {"name": "r²SCAN supercell, relaxed in a fixed cell", "program": "dft", "known_error": "It wasn't checked against measurement; in our tests larger cells changed it by up to 0.52 eV, and may change it by more where the two atoms aren't neighbours or leave their sites."}, "notes": ["Two nearby atoms of unlike elements, from among Co and Ta, were exchanged in a ferromagnetic supercell of 56 atoms that repeats every 8.2 Å, and all atoms were relaxed in the fixed cell.", "An element's sites are numbered in the order in which the structure lists them.", "The values leave out spin–orbit coupling.", "The remaining notes are on the crystal's structure and ground state.", "r²SCAN puts the magnetic metals Cr, Fe and Co too low in energy beside many of their compounds, so one that has been made can seem unstable, most of all where that element is among its competing phases.", "r²SCAN can give a metal moments that are too large, or that the real one lacks, and can choose the wrong order."], "values": {"energy_to_exchange_two_nearby_atoms_eV": 1.44}, "structure": {"origin_choice": 2, "cell": {"a": 11.626}, "sites": [["Ta", "16c", 0, 0, 0], ["Ta", "48f", 0.4389, 0.125, 0.125], ["Co", "32e", 0.2074, 0.2074, 0.2074], ["C", "16d", 0.5, 0.5, 0.5]], "relaxed_in": "r²SCAN", "starting_structure": "a calculated one from the Materials Project"}, "ground_state": {"method": "r²SCAN", "program": "dft", "energy_above_hull_meV_per_atom": 22, "magnetic_order": "ferromagnetic"}, "notes_on_the_results": {"notes": ["The cheapest pair is Co–Ta1 (2.51 Å), whose exchange takes 1.44 eV.", "The mean distance to the atoms that were nearest to each site goes from 2.66 to 2.71 Å with Ta on Co's site (4 Co and 5 Ta, which end at 2.49 to 2.91 Å) and from 2.51 to 2.45 Å with Co on Ta1's site (1 Ta and 5 Co, which end at 2.33 to 2.54 Å).", "The exchanged atoms' moments: Co +1.7 μB, against +1.4 on its own site. Each is counted in a sphere whose size follows the atom's shortest bond, so part of a change can come from that. It changes the crystal's net moment by −2.40 μB.", "A learned potential (PET-OMat) gave DFT its first guess, and found no other low minimum by pushing the atoms around this pair, leaving aside any in which it goes back. Further pairs were relaxed only with that potential, which puts Co–Ta2 (2.76 Å) and Co–Ta2 (3.01 Å) higher, though it can misrank them."]}, "run_times": {"this_property": ["The learned potential PET-OMat, relaxations of a supercell with an antisite pair (56 atoms, 3 defect positions): 36 s on 16 vCPUs (AMD EPYC).", "r²SCAN relaxation in a fixed cell, 2 runs (56 atoms, 25 k-points, spin-polarised): 2.2 min (4 steps) and 3.5 min (6 steps) on 16 vCPUs (AMD EPYC).", "r²SCAN single point, 5 runs (spin-polarised): from 96 s (56 atoms, 25 k-points) to 9.5 min (56 atoms, 196 k-points) on 16 vCPUs (AMD EPYC), summing to 20 min.", "r²SCAN single point (28 atoms, 50 k-points, spin-polarised): 45 s on 4 vCPUs (AMD EPYC).", "Together these used 7.1 vCPU-hours.", "Its runs, timed or not, include those on the perfect crystal."]}}